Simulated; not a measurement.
{"material": "Fe(110) on N-ended TaN(0001) (tungsten carbide structure)", "family": "metal films on conducting carbides and nitrides", "design": {"metal": "Fe(110)", "substrate": "theta-TaN(0001):N"}, "interface": "Fe(110) on N-ended TaN(0001) (tungsten carbide structure)", "metal_structure": "bcc", "model": "A clean film on a clean face, at 0 K. It is strained to a common cell with at least six of its atoms to a layer, and never to a smaller one or a multiple of that, even where the two lattices match, so it usually meets the face at many different sites. The work of adhesion is the work to part them, or twice the metal's surface energy if that is less. The contact angle follows from it by the Young–Dupré equation.", "method": "r²SCAN+rVV10 with PAW at 450 eV, in the DFT code. The learned potential PET-MAD searched for the face's reconstruction and the film's placing, and DFT relaxed the lowest that it found, with the ceramic's lower half held and the film's outer layers rigid. There is no dipole correction. Each material's crystal and surface energy, and an insulator's band edges, were calculated once beforehand, and aren't among this design's timed runs.", "check_against_measurements": {"summary": "The work of adhesion was compared with published wetting, mostly read at second hand (Samsonov 1980, Xiao 1996, Nicholas 1998, Frage 2002, and others). Nearly all is of liquid drops, whose works were divided by 0.78, the median ratio of the liquids' measured tensions to the calculated surface energies. Only six pairs on these crystals were scored, too few for a verdict. Changes between Ag, Cu, Co and Ni on TiN were 0.89 J/m² off, against 1.68 for predicting none. The one change of substrate was 2.7 J/m² off, against a single doubtful angle for Co on ZrN, so the least change is supported only for a change of metal. On TiN and TiC, Ag, Cu, Co and Sn came out 0.5 to 1.2 J/m² too high. Pairs that reacted in the laboratory or were disputed were left out, though some are allowed here, such as Co on TiC. The angle was not scored, and the height is unchecked. Those six are all on the rock salt structure. Two that were found later, Cu on Mo₂C and Ag on Ti₂SnC, were missed by 0.1 and 0.2 J/m². The second was calculated to wet fully, so its value is just twice silver's surface energy. The other structures are unchecked, as are films of Sb, Bi and compounds.", "properties": {"work of adhesion": {"bar": "missed, with an error in a change of 1.30 J/m² where at most 0.45 was allowed, on 4 independent changes where 8 were needed", "least_change_taken_as_resolved": "1.5 J/m²"}}}, "warnings": ["This face's ending names its highest atoms, or an ionic crystal's highest cation, which needn't make up its whole outer plane.", "PET-MAD has no spin and distorts iron films, so this placing is little better than random. A defect left in the film can lower the work by about 0.25 J/m².", "The pair was screened for reactions by a potential with no spin, which can miss this metal's."], "work_of_adhesion_J_per_m2": 4.89, "work_to_part_J_per_m2": 4.89, "work_to_part_before_sides_relax_J_per_m2": 6.14, "work_to_part_by_PET_MAD_J_per_m2": 4.62, "given_back_as_sides_relax_J_per_m2": {"film": 0.06, "ceramic": 1.2}, "contact_angle_degrees": 44, "metal_surface_energy_J_per_m2": 2.84, "ceramic_surface_energy_mean_of_both_faces_J_per_m2": 4.51, "first_layer_above_highest_ceramic_atom_angstrom": 1.53, "first_layer_to_nearest_ceramic_atom": {"Fe–Ta": {"least_angstrom": 2.79, "mean_angstrom": 3.04, "film_atoms": 14, "film_atoms_near_the_least": 10, "near_means_within_angstrom": 0.35}, "Fe–N": {"least_angstrom": 1.83, "mean_angstrom": 1.97, "film_atoms": 14, "film_atoms_near_the_least": 14, "near_means_within_angstrom": 0.35}}, "in_the_top_angstrom_of_a_cell_of_the_bare_face": "1 N", "area_angstrom2": 81.8, "film_principal_strains": [0.0397, -0.025], "angle_as_laid_between_film_shortest_in_plane_bond_and_face_shortest_repeat_degrees": 17.5, "k_mesh": [5, 2, 1], "crystals": ["TaN is indexed in P-6m2, with a = 2.930 Å, c = 2.880 Å, as DFT relaxed it. It started from the Crystallography Open Database's entry 1538016, which PET-MAD relaxed first."], "structure_relaxed_by_PET_MAD": {"cell_angstrom": [[-4.395, 2.537, 0.0], [-5.86, -15.224, 0.0], [0.0, 0.0, 25.192]], "elements": ["Ta", "Ta", "Ta", "Ta", "Ta", "Ta", "Ta", "Ta", "Ta", "Ta", "Ta", "N", "N", "N", "N", "N", "N", "N", "N", "N", "N", "N", "Ta", "Ta", "Ta", "Ta", "Ta", "Ta", "Ta", "Ta", "Ta", "Ta", "Ta", "N", "N", "N", "N", "N", "N", "N", "N", "N", "N", "N", "Ta", "Ta", "Ta", "Ta", "Ta", "Ta", "Ta", "Ta", "Ta", "Ta", "Ta", "N", "N", "N", "N", "N", "N", "N", "N", "N", "N", "N", "Fe", "Fe", "Fe", "Fe", "Fe", "Fe", "Fe", "Fe", "Fe", "Fe", "Fe", "Fe", "Fe", "Fe", "Fe", "Fe", "Fe", "Fe", "Fe", "Fe", "Fe", "Fe", "Fe", "Fe", "Fe", "Fe", "Fe", "Fe", "Fe", "Fe", "Fe", "Fe", "Fe", "Fe", "Fe", "Fe", "Fe", "Fe", "Fe", "Fe", "Fe", "Fe", "Fe", "Fe", "Fe", "Fe", "Fe", "Fe", "Fe", "Fe", "Fe", "Fe", "Fe", "Fe", "Fe", "Fe"], "positions_angstrom": [[-7.32, -12.69, 5.5], [-5.855, -10.152, 5.5], [-8.785, -10.152, 5.5], [-4.39, -7.615, 5.5], [-7.32, -7.615, 5.5], [-2.925, -5.078, 5.5], [-5.855, -5.078, 5.5], [-1.46, -2.54, 5.5], [-4.39, -2.54, 5.5], [-4.39, 2.534, 5.5], [-2.925, -0.003, 5.5], [-5.86, -13.532, 6.962], [-4.395, -10.994, 6.962], [-7.325, -10.994, 6.962], [-7.325, -5.92, 6.962], [-5.86, -8.457, 6.962], [-5.86, -3.382, 6.962], [-4.395, -5.92, 6.962], [-4.395, -0.845, 6.962], [-2.93, -3.382, 6.962], [-8.79, -13.532, 6.962], [-1.465, -0.845, 6.962], [-7.325, -12.686, 8.377], [-5.86, -10.149, 8.377], [-8.79, -10.149, 8.377], [-4.395, -7.612, 8.377], [-7.325, -7.612, 8.377], [-2.93, -5.075, 8.377], [-5.86, -5.075, 8.377], [-1.465, -2.537, 8.377], [-4.395, -2.537, 8.377], [0.0, 0.0, 8.377], [-2.93, 0.0, 8.377], [-5.856, -13.531, 9.77], [-4.387, -10.995, 9.802], [-7.32, -10.986, 9.801], [-7.324, -5.922, 9.781], [-5.854, -8.462, 9.773], [-5.86, -3.382, 9.801], [-4.393, -5.918, 9.76], [-4.398, -0.845, 9.792], [-2.939, -3.378, 9.807], [-2.933, 1.693, 9.8], [-1.472, -0.847, 9.808], [-7.324, -12.673, 11.254], [-5.837, -10.148, 11.266], [-8.767, -10.132, 11.256], [-4.392, -7.619, 11.251], [-7.306, -7.609, 11.267], [-2.93, -5.07, 11.242], [-5.874, -5.085, 11.247], [-1.481, -2.539, 11.294], [-4.414, -2.544, 11.282], [-10.265, -12.694, 11.29], [-2.936, 0.008, 11.313], [-5.848, -13.504, 12.387], [-4.341, -10.956, 12.606], [-7.263, -10.945, 12.625], [-7.332, -5.945, 12.525], [-5.836, -8.455, 12.445], [-5.922, -3.439, 12.622], [-4.392, -5.918, 12.378], [-4.415, -0.855, 12.466], [-2.974, -3.42, 12.622], [-2.896, 1.758, 12.553], [-1.497, -0.884, 12.58], [-5.417, 2.304, 14.266], [-7.588, 3.627, 14.285], [-6.721, 0.226, 14.096], [-4.515, -0.952, 14.284], [-8.912, -1.05, 13.945], [-6.827, -2.338, 13.956], [-8.892, -3.62, 14.152], [-6.672, -4.846, 13.963], [-10.061, -5.712, 14.256], [-7.9, -7.072, 14.063], [-10.13, -8.378, 13.972], [-12.382, -7.124, 13.95], [-12.285, -9.609, 13.975], [-10.112, -10.863, 14.17], [-5.878, 4.103, 15.766], [-3.628, 2.833, 15.778], [-7.05, 1.979, 15.811], [-4.853, 0.749, 15.837], [-8.388, 0.061, 15.867], [-6.228, -1.158, 15.878], [-8.263, -2.364, 15.881], [-6.063, -3.637, 15.89], [-10.53, -3.865, 15.748], [-8.222, -5.184, 15.795], [-9.456, -7.216, 15.878], [-7.284, -8.462, 15.882], [-11.527, -8.489, 15.91], [-9.291, -9.691, 15.902], [-5.4, 2.212, 17.673], [-7.597, 3.48, 17.673], [-7.178, 0.581, 17.673], [-4.981, -0.688, 17.673], [-8.957, -1.05, 17.673], [-6.76, -2.319, 17.673], [-8.539, -3.95, 17.673], [-6.341, -5.219, 17.673], [-10.317, -5.581, 17.673], [-8.12, -6.85, 17.673], [-9.899, -8.481, 17.673], [-12.096, -7.212, 17.673], [-11.678, -10.112, 17.673], [-9.48, -11.381, 17.673], [-5.609, 3.662, 19.692], [-3.411, 2.393, 19.692], [-7.388, 2.031, 19.692], [-5.19, 0.762, 19.692], [-9.166, 0.399, 19.692], [-6.969, -0.869, 19.692], [-8.748, -2.5, 19.692], [-6.55, -3.769, 19.692], [-10.527, -4.132, 19.692], [-8.329, -5.4, 19.692], [-10.108, -7.031, 19.692], [-7.911, -8.3, 19.692], [-11.887, -8.662, 19.692], [-9.69, -9.931, 19.692]]}, "structure_relaxed_by_DFT": {"cell_angstrom": [[-4.395, 2.537, 0.0], [-5.86, -15.224, 0.0], [0.0, 0.0, 25.192]], "elements": ["Ta", "Ta", "Ta", "Ta", "Ta", "Ta", "Ta", "Ta", "Ta", "Ta", "Ta", "N", "N", "N", "N", "N", "N", "N", "N", "N", "N", "N", "Ta", "Ta", "Ta", "Ta", "Ta", "Ta", "Ta", "Ta", "Ta", "Ta", "Ta", "N", "N", "N", "N", "N", "N", "N", "N", "N", "N", "N", "Ta", "Ta", "Ta", "Ta", "Ta", "Ta", "Ta", "Ta", "Ta", "Ta", "Ta", "N", "N", "N", "N", "N", "N", "N", "N", "N", "N", "N", "Fe", "Fe", "Fe", "Fe", "Fe", "Fe", "Fe", "Fe", "Fe", "Fe", "Fe", "Fe", "Fe", "Fe", "Fe", "Fe", "Fe", "Fe", "Fe", "Fe", "Fe", "Fe", "Fe", "Fe", "Fe", "Fe", "Fe", "Fe", "Fe", "Fe", "Fe", "Fe", "Fe", "Fe", "Fe", "Fe", "Fe", "Fe", "Fe", "Fe", "Fe", "Fe", "Fe", "Fe", "Fe", "Fe", "Fe", "Fe", "Fe", "Fe", "Fe", "Fe", "Fe", "Fe", "Fe", "Fe"], "positions_angstrom": [[-7.32, -12.69, 5.5], [-5.855, -10.152, 5.5], [-8.785, -10.152, 5.5], [-4.39, -7.615, 5.5], [-7.32, -7.615, 5.5], [-2.925, -5.078, 5.5], [-5.855, -5.078, 5.5], [-1.46, -2.54, 5.5], [-4.39, -2.54, 5.5], [-4.39, 2.534, 5.5], [-2.925, -0.003, 5.5], [-5.86, -13.532, 6.962], [-4.395, -10.994, 6.962], [-7.325, -10.994, 6.962], [-7.325, -5.92, 6.962], [-5.86, -8.457, 6.962], [-5.86, -3.382, 6.962], [-4.395, -5.92, 6.962], [-4.395, -0.845, 6.962], [-2.93, -3.382, 6.962], [-8.79, -13.532, 6.962], [-1.465, -0.845, 6.962], [-7.325, -12.686, 8.377], [-5.86, -10.149, 8.377], [-8.79, -10.149, 8.377], [-4.395, -7.612, 8.377], [-7.325, -7.612, 8.377], [-2.93, -5.075, 8.377], [-5.86, -5.075, 8.377], [-1.465, -2.537, 8.377], [-4.395, -2.537, 8.377], [0.0, 0.0, 8.377], [-2.93, 0.0, 8.377], [-5.852, -13.534, 9.798], [-4.388, -11.002, 9.8], [-7.322, -10.99, 9.794], [-7.329, -5.923, 9.788], [-5.859, -8.46, 9.792], [-5.86, -3.378, 9.794], [-4.395, -5.92, 9.788], [-4.397, -0.847, 9.796], [-2.934, -3.384, 9.802], [-2.933, 1.694, 9.79], [-1.465, -0.848, 9.799], [-7.318, -12.673, 11.245], [-5.846, -10.167, 11.265], [-8.779, -10.156, 11.293], [-4.393, -7.61, 11.282], [-7.32, -7.615, 11.279], [-2.935, -5.073, 11.271], [-5.87, -5.066, 11.25], [-1.474, -2.551, 11.285], [-4.402, -2.543, 11.28], [-10.253, -12.687, 11.295], [-2.93, 0.005, 11.274], [-5.915, -13.512, 12.507], [-4.368, -10.994, 12.574], [-7.275, -11.027, 12.598], [-7.302, -5.911, 12.512], [-5.85, -8.505, 12.474], [-5.883, -3.403, 12.575], [-4.437, -5.9, 12.475], [-4.368, -0.845, 12.497], [-2.958, -3.42, 12.597], [-2.874, 1.718, 12.503], [-1.486, -0.875, 12.513], [-5.408, 2.288, 14.223], [-7.617, 3.555, 14.206], [-7.151, 0.65, 14.025], [-4.97, -0.631, 14.24], [-8.929, -0.975, 14.082], [-6.753, -2.27, 14.067], [-8.557, -3.897, 14.217], [-6.32, -5.14, 14.089], [-10.355, -5.481, 14.237], [-8.147, -6.767, 14.083], [-10.026, -8.35, 14.104], [-12.206, -7.089, 14.04], [-11.716, -10.053, 14.034], [-9.535, -11.299, 14.183], [-5.635, 3.757, 16.165], [-3.426, 2.476, 16.169], [-7.401, 2.088, 16.153], [-5.209, 0.838, 16.182], [-9.18, 0.455, 16.158], [-6.98, -0.792, 16.111], [-8.754, -2.414, 16.149], [-6.564, -3.697, 16.127], [-10.546, -4.038, 16.178], [-8.342, -5.337, 16.161], [-10.153, -6.95, 16.154], [-7.949, -8.211, 16.131], [-11.928, -8.572, 16.097], [-9.729, -9.832, 16.143], [-5.424, 2.29, 18.147], [-7.621, 3.558, 18.147], [-7.203, 0.659, 18.147], [-5.006, -0.61, 18.147], [-8.982, -0.972, 18.147], [-6.784, -2.241, 18.147], [-8.563, -3.872, 18.147], [-6.366, -5.141, 18.147], [-10.342, -5.503, 18.147], [-8.145, -6.772, 18.147], [-9.923, -8.403, 18.147], [-12.121, -7.135, 18.147], [-11.702, -10.034, 18.147], [-9.505, -11.303, 18.147], [-5.633, 3.74, 20.166], [-3.436, 2.471, 20.166], [-7.412, 2.108, 20.166], [-5.215, 0.84, 20.166], [-9.191, 0.477, 20.166], [-6.994, -0.791, 20.166], [-8.772, -2.422, 20.166], [-6.575, -3.691, 20.166], [-10.551, -4.054, 20.166], [-8.354, -5.322, 20.166], [-10.133, -6.953, 20.166], [-7.935, -8.222, 20.166], [-11.912, -8.584, 20.166], [-9.714, -9.853, 20.166]]}, "notes_on_the_results": {"warnings": ["The ceramic's top, from which the height is taken, is at its highest N, and 0.22 Å above the bare face's. Of the atoms in its outer 1 Å, 9 of 11 N have risen by 0.12 to 0.22 Å. The rest have kept their heights within 0.1 Å."]}, "run_times": ["search of a film's placings with PET-MAD (122 atoms): 189 s on 16 vCPUs (AMD EPYC).", "r²SCAN+rVV10 relaxation of a slab (122 atoms): 1,865 s on 60 vCPUs (Intel Xeon).", "r²SCAN+rVV10 relaxation of a slab, 4 runs (56 to 66 atoms): 48 to 1,803 s each on 16 vCPUs (AMD EPYC)."]}